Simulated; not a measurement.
{"formula": "La2Mg3Pt2Al", "space_group": "Cm", "property": "relaxed structure and formation energy", "method": {"name": "r²SCAN", "program": "our DFT code", "known_error": "On alloys and other crystals with few anions or none in our tests, it missed measured formation enthalpies by 0.05 eV per atom and volumes by 1.5% on average. Its competing phases and elements may have used any of our builds. Put on one zero, their energies agreed within 0.13 meV per atom in nine of ten, but about one magnetic run in fifty ended in another state."}, "notes": ["A learned potential took the relaxation's first steps, and DFT finished it. No distortion of lower symmetry was looked for, except any that an order of spins or orbitals brings, so the crystal may be unstable against one.", "The values with spin–orbit coupling rest on a further run, with no atom moved. All the others leave it out. In our tests on six compounds, our DFT code and VASP differed by 0.01 eV per atom on average in the coupling's effect on the formation energy.", "The hull is built from a list of measured and predicted phases of these elements, in the same method. Most of those were relaxed by a learned potential and then loosely by DFT, which in a few left the potential's cell as it was.", "In our tests the cohesive energies of 22 transition metals missed by 0.4 eV per atom on average, and a compound carries its elements' errors in proportion.", "The states at the Fermi level are averaged over about 0.1 eV.", "A label such as La1 counts that element's sites, in the structure's order.", "The formation energy is relative to double hcp La, hcp Mg, fcc Pt and fcc Al.", "Our list of phases has no other structure of this formula, so none was compared."], "structure": {"cell": {"a": 10.387, "b": 4.385, "c": 7.976, "beta": 90.7}, "sites": [["La", "2a", 0, 0, 0], ["La", "2a", 0.1193, 0, 0.5146], ["Mg", "2a", 0.401, 0, 0.3057], ["Mg", "2a", 0.4039, 0, 0.6967], ["Mg", "2a", 0.7156, 0, 0.1952], ["Pt", "2a", 0.2756, 0, 0.987], ["Pt", "2a", 0.8311, 0, 0.5143], ["Al", "2a", 0.7186, 0, 0.8099]], "relaxed_in": "r²SCAN", "before_relaxation": {"source": "a calculated one from the Open Quantum Materials Database", "space_group": "Cm", "cell": {"a": 10.413, "b": 4.358, "c": 8.048, "beta": 90.5}, "sites": [["La", "2a", 0, 0, 0], ["La", "2a", 0.1216, 0, 0.5158], ["Mg", "2a", 0.4047, 0, 0.3069], ["Mg", "2a", 0.4084, 0, 0.6981], ["Mg", "2a", 0.7155, 0, 0.1979], ["Pt", "2a", 0.2788, 0, 0.9891], ["Pt", "2a", 0.8316, 0, 0.515], ["Al", "2a", 0.7176, 0, 0.8109]]}}, "values": {"formation_energy_eV_per_atom": -0.81, "energy_above_hull_meV_per_atom": 9, "cohesive_energy_eV_per_atom": 4.3, "band_gap_eV": 0.0, "states_at_fermi_level_per_eV_per_atom": 0.47, "unenhanced_sommerfeld_coefficient_mJ_per_K2_per_mol_of_atoms": 1.11, "density_g_per_cm3": 7.02, "volume_Å3_per_atom": 22.7, "magnetic_order": "none", "formation_energy_with_spin_orbit_eV_per_atom": -0.799, "band_gap_with_spin_orbit_eV": 0.0, "states_at_fermi_level_with_spin_orbit_per_eV_per_atom": 0.47, "dimensions_of_bonding": 3, "is_polar": true, "nearest_neighbours_Å": {"Pt–Al": 2.64, "Mg–Pt": 2.69, "La–Pt": 2.87}, "neighbours": {"La1": "3 Pt (1 at 2.87 and 2 at 3.20 Å), 3 Al (1 at 3.28 and 2 at 3.51 Å) and 7 Mg at 3.36 to 3.49 Å", "La2": "3 Pt (1 at 2.99 and 2 at 3.11 Å), 8 Mg at 3.28 to 3.55 Å and 2 Al at 3.37 Å", "Mg1": "3 Pt (1 at 2.84 and 2 at 2.85 Å), 4 Mg (2 at 3.04, 1 at 3.12 and 1 at 3.40 Å) and 5 La (1 at 3.39, 2 at 3.45 and 2 at 3.55 Å)", "Mg2": "3 Pt (1 at 2.69 and 2 at 2.73 Å), 3 Al (2 at 3.06 and 1 at 3.38 Å), 1 Mg at 3.12 Å and 5 La (1 at 3.28, 2 at 3.41 and 2 at 3.46 Å)", "Mg3": "3 Pt (1 at 2.80 and 2 at 2.82 Å), 3 Mg (2 at 3.04 and 1 at 3.40 Å), 1 Al at 3.07 Å and 5 La (1 at 3.36, 2 at 3.49 and 2 at 3.52 Å)", "Pt1": "2 Al at 2.67 Å, 4 Mg (1 at 2.69, 2 at 2.82 and 1 at 2.84 Å) and 3 La (1 at 2.87 and 2 at 3.20 Å)", "Pt2": "1 Al at 2.64 Å, 5 Mg (2 at 2.73, 1 at 2.80 and 2 at 2.85 Å) and 3 La (1 at 2.99 and 2 at 3.11 Å)", "Al": "3 Pt (1 at 2.64 and 2 at 2.67 Å), 4 Mg (2 at 3.06, 1 at 3.07 and 1 at 3.38 Å) and 5 La (1 at 3.28, 2 at 3.37 and 2 at 3.51 Å)"}, "lowest_mixture_of_other_formulas": [{"formula": "LaMg2Pt", "space_group": "Cmcm", "share_of_atoms": 0.75, "formation_energy_eV_per_atom": -0.753, "structure_is_by_analogy": true}, {"formula": "LaPtAl2", "space_group": "Cmcm", "share_of_atoms": 0.25, "formation_energy_eV_per_atom": -1.019, "structure_is_by_analogy": true}], "energy_above_that_mixture_meV_per_atom": 9}, "notes_on_the_results": {"notes": ["No lower state came from starting with parallel or opposed spins."]}, "run_times": {"relaxation_and_ground_state": ["The learned potential PET-MAD, first guess at the structure, which DFT may not use (8 atoms): 13 s on 4 vCPUs (AMD EPYC).", "Our DFT code, r²SCAN single point, 8 runs (8 atoms): from 17 s (200 k-points, light settings) to 37 s (200 k-points, spin-polarised, light settings) on 4 vCPUs (AMD EPYC), summing to 3.3 min.", "Our DFT code, r²SCAN single point, 5 runs: from 14 s (8 atoms, 540 k-points) to 35 s (16 atoms, 120 k-points, spin-polarised, light settings) on 16 vCPUs (AMD EPYC), summing to 2.1 min.", "Our DFT code, r²SCAN relaxation (8 atoms, 240 k-points, 5 steps): 16 s on 16 vCPUs (AMD EPYC).", "Our DFT code, r²SCAN single point with band energies (8 atoms, 240 k-points, bands at 377 k-points): 15 s on 16 vCPUs (AMD EPYC).", "Our DFT code, r²SCAN single point with density of states (8 atoms, 108 k-points, 864-point k-mesh for the density of states): 13 s on 16 vCPUs (AMD EPYC).", "Our DFT code, r²SCAN+SOC single point with density of states (8 atoms, 108 k-points, 864-point k-mesh for the density of states): 42 s on 16 vCPUs (AMD EPYC).", "Together these used 71 vCPU-minutes."]}}